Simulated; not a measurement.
{"material": "amorphous Al₆₄Zn₃₆ oxide", "nominal_atomic_percent": {"Al": 27.59, "O": 56.9, "Zn": 15.52}, "how_its_cells_were_made": "The learned potential PET-MAD-S 1.6 cooled 6 melts of about 101 atoms (starting temperature 2800 to 3400 K) at 62 to 75 K/ps, with its pressure corrected to DFT's, to 45% of their starting temperature, and then to 300 K in a few ps. VASP, in r²SCAN+rVV10 without spin, then relaxed each glass's atoms and volume at 0 K. Springs kept the hot anions from pairing. So fast a quench leaves more disorder than a real glass has, and the composition may really crystallise or unmix.", "cell": "Number 5 of 6. One cell's values scatter about the glass's.", "atoms_in_the_cell": {"Al": 28, "O": 58, "Zn": 16}, "structure": {"method": "A learned potential's quench, last relaxed in r²SCAN+rVV10 by our DFT code.", "cubic_cell_side_angstrom": 10.625, "positions_angstrom": {"Al": [[0.05, 2.19, 1.5], [0.48, 0.73, 5.21], [8.26, 10.49, 5.83], [7.88, 8.25, 4.25], [5.08, 0.18, 9.83], [4.28, 8.55, 7.92], [5.61, 7.42, 2.46], [3.31, 0.16, 3.47], [6.16, 7.97, 10.28], [8.25, 5.55, 2.87], [2.89, 3.69, 7.93], [8.93, 3.43, 9.5], [8.6, 6.37, 8.97], [5.22, 9.58, 5.13], [8.61, 9.42, 8.79], [5.65, 3.81, 5.96], [0.04, 3.77, 6.74], [3.75, 0.76, 7.25], [3.82, 6.15, 9.32], [8.08, 1.24, 0.33], [6.9, 1.5, 7.9], [8.25, 5.64, 5.89], [3.08, 7.58, 3.94], [10.52, 9.78, 10.58], [2.8, 5.12, 5.71], [1.4, 2.87, 4.12], [2.24, 0.75, 0.6], [9.33, 0.06, 3.02]], "O": [[7.76, 3.93, 3.26], [7.93, 0.01, 7.59], [1.34, 7.46, 3.73], [1.2, 7.62, 6.7], [6.08, 8.11, 4.05], [4.23, 6.8, 7.78], [9.41, 2.61, 0.37], [10.52, 0.38, 1.64], [3.1, 9.83, 7.78], [3.34, 4.46, 9.42], [9.21, 0.99, 4.76], [2.06, 1.24, 4.15], [2.01, 4.48, 4.26], [6.52, 5.31, 5.98], [2.62, 1.99, 7.83], [0.2, 9.94, 4.11], [1.81, 5.55, 1.28], [1.6, 4.67, 7.05], [10.24, 5.98, 9.48], [6.35, 0.66, 0.31], [9.79, 5.76, 2.16], [6.76, 10.51, 4.9], [2.54, 10.25, 1.94], [9.35, 4.29, 5.72], [10.21, 3.09, 8.3], [4.97, 3.75, 1.17], [4.03, 4.13, 6.64], [8.07, 1.06, 2.16], [5.12, 3.32, 4.37], [0.55, 8.37, 0.87], [3.81, 1.03, 10.58], [4.35, 0.56, 5.62], [5.26, 0.95, 8.25], [8.69, 6.47, 7.29], [3.87, 7.26, 2.38], [10.28, 8.9, 8.92], [6.68, 2.52, 6.52], [7.72, 7.92, 9.41], [2.51, 7.26, 9.65], [7.88, 4.89, 9.73], [10.61, 2.89, 3.09], [4.94, 0.7, 2.9], [1.12, 0.29, 9.94], [3.62, 9.22, 4.29], [0.63, 2.5, 5.67], [0.37, 0.17, 6.85], [8.79, 8.84, 5.63], [8.83, 10.39, 10.27], [3.7, 6.45, 5.09], [6.14, 8.58, 1.28], [5.29, 6.44, 10.27], [8.42, 9.18, 2.9], [5.43, 8.69, 6.6], [1.76, 2.41, 1.06], [6.64, 5.98, 2.14], [7.66, 2.19, 9.32], [5.13, 9.09, 9.41], [8.37, 6.55, 4.35]], "Zn": [[5.02, 1.84, 1.33], [6.28, 4.86, 0.22], [0.09, 8.26, 5.3], [0.91, 5.62, 3.04], [0.91, 6.83, 8.4], [8.96, 2.91, 4.27], [6.7, 10.24, 2.17], [5.87, 4.15, 2.88], [0.05, 6.42, 0.62], [1.02, 9.13, 2.57], [5.77, 1.55, 4.57], [2.54, 7.38, 0.93], [0.75, 1.39, 8.34], [1.22, 9.31, 7.71], [5.36, 6.8, 6.13], [2.85, 4.03, 0.71]]}}, "density": {"method": "The volume that VASP's r²SCAN+rVV10 gave after the learned potential's quench.", "known_error": "It was 4% from the measured density (root mean square) in 45 oxide glasses and dense films.", "g_per_cm3": 3.78}, "thermal_conductivity": {"method": "Calculated by the harmonic theory of Allen and Feldman, in r²SCAN+rVV10 without spin, by our plane-wave PAW DFT code. That relaxed the cell's atoms again at its volume, to 0.003 eV/Å, and found its force constants by perturbation theory, at 500 eV and Γ. They were interpolated to 4×4×4 wavevectors, with the long-ranged forces of the Born charges. A mode's diffusivity sums its couplings to the others by the heat flux, and we gave that sum's delta function a Gaussian's standard deviation of 1.3 meV, which is four spacings of the lower half of the modes. The modes have Bose–Einstein statistics, and the structure is frozen at every temperature. Anharmonicity, the long free paths of sound waves, any electrons' heat and a film's interfaces are left out.", "known_error": "It usually reads low, and it failed its check on films. For about 55 bulk oxide glasses at room temperature, it gave a median 0.8 of the measured value, and 0.65 to 1.1 for eight in ten. About a quarter of those were measured as diffusivities, which we multiplied by our own heat capacities. For 19 oxide and nitride films the median was 0.8 too, but that range was 0.5 to 1.6, and it predicted the changes between one laboratory's films no better than assuming none. In–Zn and In–Ga–Zn oxides read 0.45 to 0.75, and no oxide of Hf or Zr could be checked. Other temperatures are nearly unchecked, and the cold values can be much lower still, as Si₃N₄'s was at 100 K.", "at_300_k_w_per_m_k": 0.986, "along_x_y_and_z_at_300_k_w_per_m_k": [0.961, 1.01, 0.987], "by_temperature_w_per_m_k": {"100 K": 0.448, "150 K": 0.651, "200 K": 0.799, "250 K": 0.907, "300 K": 0.986, "400 K": 1.09, "500 K": 1.15, "600 K": 1.18}}, "dielectric_response": {"method": "Perturbation theory in r²SCAN+rVV10 by our DFT code, on a shifted 2×2×2 mesh, with the ions' part from the harmonic modes at Γ. One soft mode can dominate that part in a cell.", "known_error": "These weren't themselves checked against measurements. In 356 oxide cells both constants were a median 2% above those of a method in VASP, whose static constant erred by about 25% against measured oxides. That one was 1.6 to 1.8 times too high for five of nine films with much La or Zr, and only 0.4 to 0.6 of the four highest measured constants, those of Nb₂O₅, SrTa₂O₆, LaLuO₃ and a bismuth borate.", "electronic_dielectric_constant": 3.05, "static_dielectric_constant": 8.34, "mean_born_charges_e": {"Al": 2.69, "O": -1.86, "Zn": 2.04}}, "run_times": ["r²SCAN+rVV10 relaxation, perturbation theory with a field and Allen–Feldman sums in our DFT code (102 atoms): 423 s on 16 vCPUs (AMD EPYC)."]}